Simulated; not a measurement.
{"formula": "Ba5Sb4", "space_group": "Cmce", "property": "Seebeck coefficient against doping and temperature", "of": {"carriers": "electrons"}, "method": {"name": "Boltzmann equation at a constant relaxation time, on HSE06's bands with spin–orbit coupling, as our own script fitted them to its levels and r²SCAN's", "program": "The DFT code and BoltzTraP2 26.3.1", "known_error": "In our tests on 16 doped crystals with gaps under 1 eV in r²SCAN, it missed 66 measured coefficients by 20 μV/K in the median, and nine in ten by under 70. Our checks add no k-points between the lines that a note describes, so a value can occasionally be off by several times what they show, above all where many bands cross near an edge, as in a supercell."}, "notes": ["Each mass is that of one parabolic band with as many electrons and the same conductivity or Seebeck coefficient. Those are of the electrons alone, and count the undoped crystal's own among them.", "While one sign of carrier conducts, the coefficient depends on how the relaxation time changes with energy, and not on its length. The second set of values has scattering in proportion to the density of states, which in doped crystals missed measurements by more, nearly always falling short, and sometimes had the wrong sign.", "The highest power factor is sought among the dopings of 10¹⁷ to 10²¹ per cm³ that give the coefficient the carriers' own sign, and leave the Fermi level within 0.5 eV of the gap.", "Doping only moves the Fermi level in the static crystal's bands, which is crude at 10²¹ per cm³. Phonon drag and polarons are left out, and whether the crystal can be so doped or so heated isn't calculated."], "caution": "Some of these results are doubtful; see the notes after them.", "structure": {"cell": {"a": 17.788, "b": 9.055, "c": 9.102}, "sites": [["Ba", "4a", 0, 0, 0], ["Ba", "16g", 0.1462, 0.1697, 0.3342], ["Sb", "8d", 0.1987, 0, 0], ["Sb", "8f", 0, 0.1129, 0.6127]], "relaxed_in": "r²SCAN+rVV10", "starting_structure": "a measured one from the Crystallography Open Database"}, "values": {"net_doping_per_cm3": [1e+18, 1e+19, 1e+20, 1e+21], "seebeck_coefficient_microvolt_per_K": {"300 K": [-683, -485, -291, -115], "600 K": [-548, -546, -351, -152], "900 K": [65, -293, -365, -166]}, "seebeck_coefficient_with_scattering_by_density_of_states_microvolt_per_K": {"300 K": [-622, -425, -240, -138], "600 K": [null, -555, -380, -205], "900 K": [319, 83, -398, -224]}, "seebeck_coefficient_by_axis_microvolt_per_K": {"a": {"300 K": [-610, -412, -213, null], "600 K": [-452, -462, -266, -59], "900 K": [204, null, -289, -94]}, "b": {"300 K": [null, null, null, null], "600 K": [-590, null, null, -157], "900 K": [null, -347, -370, -169]}, "c": {"300 K": [-681, -483, -290, -114], "600 K": [-520, -545, -350, -151], "900 K": [null, -257, -364, -165]}}, "conductivity_over_relaxation_time_1e18_per_ohm_m_s": {"300 K": [0.02, 0.2, 1.9, 15], "600 K": [0.019, 0.15, 1.5, 14], "900 K": [0.18, 0.21, 1.4, 13]}, "conductivity_over_relaxation_time_by_axis_1e18_per_ohm_m_s": {"a": {"300 K": [0.0041, 0.04, 0.36, null], "600 K": [0.002, 0.016, 0.15, 0.87], "900 K": [0.018, 0.017, 0.096, 0.64]}, "b": {"300 K": [null, null, null, null], "600 K": [0.025, null, null, 19], "900 K": [0.22, 0.28, 1.9, 18]}, "c": {"300 K": [0.031, 0.31, 3.0, 23], "600 K": [0.029, 0.23, 2.3, 21], "900 K": [0.31, 0.34, 2.1, 20]}}, "undoped_seebeck_coefficient_microvolt_per_K": {"600 K": 212, "900 K": 111}, "undoped_seebeck_coefficient_with_scattering_by_density_of_states_microvolt_per_K": {"600 K": 542, "900 K": 330}, "undoped_seebeck_coefficient_by_axis_microvolt_per_K": {"a": {"600 K": 255, "900 K": 238}, "b": {"600 K": null, "900 K": null}, "c": {"600 K": 263, "900 K": 153}}, "undoped_conductivity_over_relaxation_time_1e18_per_ohm_m_s": {"600 K": 0.013, "900 K": 0.19}, "undoped_conductivity_over_relaxation_time_by_axis_1e18_per_ohm_m_s": {"a": {"600 K": 0.0016, "900 K": 0.019}, "b": {"600 K": 0.016, "900 K": 0.22}, "c": {"600 K": 0.023, "900 K": 0.33}}, "undoped_carriers_of_each_sign_per_cm3": {"600 K": 2.6e+17, "900 K": 4.5e+18}, "fermi_level_above_the_conduction_band_bottom_eV": {"300 K": [-0.14, -0.08, -0.02, 0.06], "600 K": [-0.34, -0.22, -0.1, 0.04], "900 K": [-0.42, -0.36, -0.19, 0.01]}, "conductivity_mass_in_electron_masses": {"300 K": [1.4, 1.4, 1.5, 1.9], "600 K": [1.8, 1.8, 1.9, 2.1], "900 K": [2.1, 2.1, 2.1, 2.2]}, "seebeck_mass_in_electron_masses": {"300 K": [4.3, 4.3, 4.4, 4.3], "600 K": [3.6, 3.6, 3.5, 3.1], "900 K": [2.8, 2.8, 2.7, 2.4]}, "highest_power_factor_over_relaxation_time_1e10_W_per_m_K2_s": {"300 K": 23, "600 K": 33, "900 K": 36}, "doping_at_that_power_factor_per_cm3": {"300 K": 5e+20, "600 K": 7e+20, "900 K": 8e+20}, "seebeck_coefficient_at_that_power_factor_microvolt_per_K": {"300 K": -168, "600 K": -186, "900 K": -190}, "gap_of_these_bands_eV": 0.69}, "ground_state": {"method": "r²SCAN+rVV10", "program": "dft", "energy_above_hull_meV_per_atom": 0, "magnetic_order": "none"}, "notes_on_the_results": {"notes": ["The bands are r²SCAN's, corrected by a fit to HSE06's own levels at 34 k-points. Near the edges the fit misses a point that is left out of it by about 4 meV, on average.", "The bands have a gap of 0.69 eV, against a gap of 0.46 eV in r²SCAN with spin–orbit coupling. HSE06 was made self-consistent on a thin k-mesh, which can widen a narrow gap by about 0.05 eV.", "Within 0.3 eV of their bottom, the conduction bands have minima at a point near k = (0, 0.04, 0.44) (2 valleys) and at a point near k = (0, 0.46, 0) (2 valleys, 0.01 eV higher). Here k is in the reciprocal axes of the conventional cell. Valleys with a barrier of under 15 meV between them count as one. Where two bands cross, the interpolation can make the crossing look like a valley.", "The sums count the calculated bands' states within 1.2 eV of the band edges, with BoltzTraP2's limit on the Fermi function's argument (fd._FD_XMAX) set to 60. For the second set, our script finds the mean squared velocity at each energy in bins of 0.005 meV, on up to eight randomly shifted k-meshes.", "BoltzTraP2 interpolated the bands from 695 k-points that symmetry leaves distinct, and misses further points near the edges by about 1 meV. The crystal's lattice planes lie up to 9.1 Å apart, so each k-point near a band edge was put on a line of 12 across the zone, at right angles to those planes. As a check, the sums were repeated with lines of half as many, and with a Fourier series that is smoother from one line to the next, each time with other random shifts. That changes the given tables of Seebeck coefficients and conductivities by 5% or less, with a coefficient's size taken as at least 86 μV/K and at most 500. Any that it changes by over 5%, or doesn't give, is null, as is an axis's coefficient wherever its conductivity is. So is any mass or power factor that rests on one, or itself changes by over 10%, or whose best doping isn't settled.", "The undoped crystal's own electrons and holes change the coefficient by 10 μV/K or more up to 10¹⁸ per cm³ at 600 K and up to 10¹⁹ at 900 K, and the second set's often at heavier doping and lower temperature too. Those values, of which some even have their sign reversed, hang on the gap, and on giving electrons and holes the same relaxation time.", "The undoped values hang on the gap, and the coefficient above all on the assumption that electrons and holes have the same relaxation time. At 300 K so few carriers cross the gap that they aren't given.", "The values without an axis are for grains of all orientations side by side. It can conduct under 5% as well along a as it does at best, so the coefficient there is of little use, and a few carriers of the other sign can set it.", "The remaining notes are on the crystal's structure and ground state.", "In r²SCAN+rVV10, a gap as narrow as this crystal's is often half the real one, or less."]}, "run_times": {"this_property": ["r²SCAN single point, 2 runs (18 atoms): 23 s (3×3×3 k-mesh) and 34 s (72 k-points) on 4 vCPUs (Intel Xeon).", "r²SCAN single point with band energies, 2 runs (18 atoms, 36 k-points): 17 s (bands at 52 k-points) and 17 s (bands at 46 k-points) on 16 vCPUs (AMD EPYC).", "r²SCAN single point with band energies, 2 runs (18 atoms, 36 k-points): 26 s (bands at 7 k-points) and 2.1 min (bands at 33 k-points) on 4 vCPUs (Intel Xeon).", "r²SCAN+SOC single point with band energies, 15 runs (18 atoms, 36 k-points): from 21 s (bands at 4 k-points) to 3.4 min (bands at 62 k-points) on 16 vCPUs, summing to 23 min.", "Gaussian-process model of a hybrid's correction to the bands, 3 runs: 3 to 4 s each on 4 vCPUs (Intel Xeon), summing to 10 s.", "HSE06+SOC single point with band energies, 5 runs (18 atoms, 6 k-points, bands at 6 k-points, light settings): 2.1 to 7.1 min each on 32 vCPUs, summing to 18 min.", "BoltzTraP2, band interpolation and Boltzmann transport, 3 runs (18 atoms, 16 bands): from 13 s to 17 s (both of those: 695 irreducible k-points) on 4 vCPUs (AMD EPYC), summing to 46 s.", "BoltzTraP2, band interpolation and search for valleys (18 atoms, 16 bands, 348 irreducible k-points): 3 s on 4 vCPUs (AMD EPYC).", "Together these used 16 vCPU-hours."]}}